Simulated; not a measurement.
{"formula": "LiCrMo2O8", "space_group": "P-1", "property": "phonon spectrum", "method": {"name": "harmonic phonons by finite displacements in r²SCAN+U", "program": "The DFT code for the forces and phonopy 4.13 for the interpolation, with our own scripts for the force constants and sums", "known_error": "In our tests of r²SCAN on magnetic insulators, mostly with a U, the highest optical frequency at Γ, without any longitudinal shift, was typically 1% from the measured one and at worst 35% (17 crystals), and the entropy, which lacks the spins' part, up to 22% too low (4)."}, "notes": ["The force constants are from frozen waves at 8 distinct wavevectors, on a superlattice that is at least 13 Å across.", "The LO–TO splitting is from Born charges and ε∞ found by perturbation theory with PBEsol+U, on the crystal as relaxed in PBEsol+U, with a U of 2.8 eV on Cr and 4.38 eV on Mo, so the longitudinal modes and the highest frequency are less sure than the rest.", "The optical frequencies at Γ are without the shift of the longitudinal modes.", "The sums over the modes are given whether or not the crystal survives to each temperature, and leave out anharmonicity, thermal expansion and the spins' part.", "An instability between the calculated wavevectors could be missed, as could a weak one to a uniform strain.", "The Debye temperature is that of a Debye spectrum with the same mean frequency, and can lie far from the usual one, which rests on the sound waves.", "The dispersion's lines are in the reciprocal axes of the conventional cell, and run from Γ up to the wave that doubles the primitive cell. A point with * is interpolated, which is least sure for the lowest branches, and can make a real mode imaginary. At ζ = 0 the longitudinal modes have their shift for that direction.", "Wavevectors q are in the reciprocal axes of the conventional cell.", "The remaining notes are on the crystal's structure and ground state.", "In our tests on oxides, the gap in r²SCAN with a U missed measured ones by 0.5 eV on average, and was about as often too wide as too narrow.", "r²SCAN+U can choose the wrong magnetic order, or give one to a crystal that really has none."], "values": {"has_imaginary_modes": false, "highest_frequency_cm-1": 1014, "optical_frequencies_at_gamma_cm-1": [76, 77, 84, 105, 115, 127, 127, 135, 136, 142, 165, 166, 173, 175, 195, 198, 205, 209, 222, 233, 241, 242, 249, 250, 254, 259, 278, 278, 282, 288, 310, 321, 322, 330, 340, 345, 352, 361, 362, 366, 367, 381, 386, 392, 395, 403, 416, 419, 431, 449, 454, 496, 531, 650, 714, 770, 781, 794, 802, 835, 864, 889, 892, 932, 937, 948, 949, 973, 994], "highest_longitudinal_frequency_at_gamma_cm-1": 1009, "frequencies_at_zone_boundary_cm-1": {"q = (1/2, 1/2, 1/2)": [48, 57, 71, 76, 82, 88, 109, 112, 121, 123, 142, 147, 151, 151, 163, 170, 183, 189, 203, 214, 216, 229, 240, 250, 254, 259, 263, 273, 276, 299, 302, 302, 303, 305, 321, 324, 326, 336, 339, 349, 349, 355, 361, 370, 372, 391, 392, 401, 408, 413, 427, 445, 453, 463, 502, 511, 736, 738, 761, 786, 802, 815, 839, 844, 893, 913, 918, 953, 955, 977, 983, 999], "q = (0, 1/2, 0)": [49, 61, 61, 78, 84, 92, 92, 104, 124, 126, 136, 138, 150, 162, 168, 176, 186, 194, 198, 210, 217, 222, 234, 234, 250, 256, 262, 268, 269, 273, 284, 289, 310, 317, 327, 330, 332, 339, 342, 347, 354, 360, 365, 370, 374, 378, 388, 400, 405, 420, 422, 429, 446, 454, 503, 510, 735, 755, 767, 789, 792, 803, 837, 884, 904, 911, 933, 945, 951, 951, 975, 992], "q = (0, 1/2, 1/2)": [50, 57, 75, 83, 90, 96, 100, 108, 119, 126, 128, 137, 150, 156, 164, 166, 189, 194, 194, 204, 227, 230, 232, 240, 241, 250, 258, 274, 278, 282, 287, 297, 306, 312, 318, 325, 329, 337, 345, 347, 355, 362, 362, 370, 379, 385, 391, 402, 404, 420, 424, 430, 447, 459, 502, 522, 725, 743, 761, 781, 795, 796, 830, 861, 890, 916, 935, 945, 964, 964, 988, 995], "q = (1/2, 0, 0)": [50, 62, 74, 85, 88, 98, 116, 120, 125, 130, 145, 147, 153, 162, 166, 178, 188, 189, 198, 199, 205, 218, 233, 239, 239, 245, 254, 255, 261, 270, 281, 298, 299, 314, 319, 333, 338, 338, 346, 348, 352, 355, 361, 377, 378, 384, 391, 401, 410, 411, 432, 436, 456, 462, 496, 545, 650, 715, 771, 801, 805, 813, 852, 867, 889, 921, 933, 945, 951, 962, 994, 995], "q = (0, 0, 1/2)": [51, 55, 59, 79, 87, 88, 104, 107, 122, 124, 126, 132, 145, 149, 151, 165, 182, 200, 200, 204, 212, 228, 235, 235, 241, 242, 244, 263, 269, 273, 285, 298, 305, 310, 320, 327, 328, 336, 342, 349, 356, 365, 376, 378, 383, 385, 392, 411, 417, 419, 420, 431, 449, 449, 496, 566, 655, 714, 771, 779, 790, 805, 836, 863, 880, 916, 932, 946, 951, 969, 986, 1014], "q = (1/2, 1/2, 0)": [52, 73, 78, 83, 94, 97, 105, 118, 120, 127, 133, 138, 160, 165, 172, 178, 183, 189, 201, 204, 214, 224, 244, 246, 246, 246, 258, 260, 266, 277, 301, 301, 308, 314, 327, 329, 331, 334, 337, 345, 352, 361, 363, 367, 377, 384, 387, 402, 405, 416, 424, 444, 447, 463, 502, 517, 723, 741, 742, 791, 813, 820, 856, 856, 889, 928, 934, 945, 948, 960, 986, 994], "q = (1/2, 0, 1/2)": [54, 72, 79, 85, 86, 94, 105, 121, 124, 127, 128, 144, 146, 151, 154, 164, 179, 183, 201, 205, 215, 234, 237, 245, 249, 252, 252, 263, 269, 276, 291, 309, 310, 318, 321, 324, 330, 333, 337, 340, 350, 355, 360, 366, 384, 393, 402, 408, 412, 418, 430, 438, 456, 465, 496, 536, 652, 715, 772, 785, 816, 816, 843, 846, 892, 911, 926, 952, 955, 973, 986, 1007]}, "dispersion_cm-1": {"(ζ, 0, 0)": {"ζ = 0": [0, 0, 0, 77, 78, 84, 105, 115, 127, 127, 136, 137, 142, 166, 166, 173, 175, 195, 200, 206, 209, 222, 236, 241, 242, 250, 251, 254, 260, 278, 278, 282, 288, 310, 321, 322, 330, 341, 345, 354, 361, 366, 367, 375, 381, 386, 393, 403, 411, 419, 426, 431, 449, 459, 496, 546, 650, 714, 781, 787, 794, 826, 835, 880, 892, 912, 932, 948, 949, 953, 991, 994], "ζ = 1/4*": [31, 41, 68, 76, 86, 92, 109, 120, 124, 128, 138, 145, 150, 157, 170, 172, 180, 185, 189, 209, 214, 228, 232, 237, 244, 245, 250, 255, 258, 268, 285, 291, 298, 310, 318, 328, 334, 338, 345, 349, 358, 365, 368, 372, 378, 385, 394, 402, 410, 413, 428, 436, 453, 461, 496, 545, 650, 715, 775, 793, 800, 821, 841, 876, 890, 917, 932, 947, 950, 957, 993, 994], "ζ = 1/2": [50, 62, 74, 85, 88, 98, 116, 120, 125, 130, 145, 147, 153, 162, 166, 178, 188, 189, 198, 199, 205, 218, 233, 239, 239, 245, 254, 255, 261, 270, 281, 298, 299, 314, 319, 333, 338, 338, 346, 348, 352, 355, 361, 377, 378, 384, 391, 401, 410, 411, 432, 436, 456, 462, 496, 545, 650, 715, 771, 801, 805, 813, 852, 867, 889, 921, 933, 945, 951, 962, 994, 995]}, "(0, ζ, 0)": {"ζ = 0": [0, 0, 0, 77, 77, 84, 105, 115, 127, 128, 135, 136, 142, 165, 166, 173, 175, 195, 198, 206, 209, 222, 234, 242, 245, 250, 254, 259, 273, 278, 278, 282, 291, 310, 321, 325, 330, 340, 345, 352, 361, 363, 367, 367, 381, 386, 393, 397, 403, 417, 419, 431, 449, 467, 496, 531, 714, 753, 781, 783, 794, 803, 835, 888, 892, 910, 932, 948, 948, 950, 974, 994], "ζ = 1/4*": [27, 36, 67, 72, 80, 87, 102, 104, 124, 127, 134, 136, 149, 161, 171, 175, 184, 192, 197, 210, 213, 221, 229, 242, 252, 253, 257, 263, 268, 273, 282, 286, 298, 314, 320, 328, 335, 337, 342, 350, 360, 361, 366, 368, 381, 383, 388, 398, 406, 418, 419, 430, 447, 460, 498, 522, 727, 748, 777, 784, 795, 802, 836, 885, 899, 910, 932, 946, 950, 951, 974, 993], "ζ = 1/2": [49, 61, 61, 78, 84, 92, 92, 104, 124, 126, 136, 138, 150, 162, 168, 176, 186, 194, 198, 210, 217, 222, 234, 234, 250, 256, 262, 268, 269, 273, 284, 289, 310, 317, 327, 330, 332, 339, 342, 347, 354, 360, 365, 370, 374, 378, 388, 400, 405, 420, 422, 429, 446, 454, 503, 510, 735, 755, 767, 789, 792, 803, 837, 884, 904, 911, 933, 945, 951, 951, 975, 992]}, "(0, 0, ζ)": {"ζ = 0": [0, 0, 0, 76, 77, 84, 105, 115, 127, 129, 135, 136, 142, 166, 166, 173, 175, 195, 199, 206, 209, 222, 240, 242, 244, 250, 250, 254, 267, 278, 282, 283, 298, 310, 321, 329, 330, 341, 345, 357, 361, 362, 367, 375, 381, 386, 394, 400, 403, 416, 419, 431, 449, 455, 496, 567, 656, 714, 773, 781, 794, 802, 835, 865, 892, 915, 932, 937, 948, 962, 994, 1009], "ζ = 1/4*": [28, 36, 51, 72, 83, 88, 105, 115, 118, 127, 130, 136, 142, 153, 160, 174, 187, 190, 196, 206, 213, 221, 237, 241, 243, 247, 255, 260, 265, 270, 282, 291, 301, 316, 318, 326, 330, 334, 349, 350, 359, 365, 367, 377, 383, 386, 393, 404, 411, 418, 420, 431, 449, 452, 496, 567, 655, 714, 772, 780, 791, 804, 835, 864, 885, 916, 931, 945, 947, 965, 990, 1012], "ζ = 1/2": [51, 55, 59, 79, 87, 88, 104, 107, 122, 124, 126, 132, 145, 149, 151, 165, 182, 200, 200, 204, 212, 228, 235, 235, 241, 242, 244, 263, 269, 273, 285, 298, 305, 310, 320, 327, 328, 336, 342, 349, 356, 365, 376, 378, 383, 385, 392, 411, 417, 419, 420, 431, 449, 449, 496, 566, 655, 714, 771, 779, 790, 805, 836, 863, 880, 916, 932, 946, 951, 969, 986, 1014]}}, "density_of_states": {"bin_width_cm-1": 100, "percent_of_modes": [9, 18, 18, 21, 10, 2, 1, 5, 6, 9, 1]}, "mean_frequency_cm-1": 400, "mean_frequency_by_element_cm-1": {"Li": 293, "Cr": 314, "Mo": 290, "O": 451}, "debye_temperature_of_the_mean_frequency_K": 767, "widest_gap_cm-1": 82, "branch_groups": [{"branches": 54, "range_cm-1": [0, 476], "kinetic_energy_percent": {"O": 60, "Mo": 18, "Li": 11, "Cr": 11}}, {"branches": 1, "range_cm-1": [496, 503], "kinetic_energy_percent": {"O": 94}}, {"branches": 1, "range_cm-1": [510, 568], "kinetic_energy_percent": {"O": 83, "Cr": 14}}, {"branches": 16, "range_cm-1": [650, 1014], "kinetic_energy_percent": {"O": 87, "Mo": 13}}], "zero_point_energy_meV_per_atom": 74.4, "vibrational_free_energy_meV_per_atom": {"50 K": 74, "100 K": 73, "200 K": 63, "298 K": 47, "600 K": -38, "1000 K": -204}, "vibrational_entropy_J_per_K_mol_atoms": {"50 K": 1.4, "100 K": 4.9, "200 K": 12.7, "298 K": 19.3, "600 K": 33.7, "1000 K": 45.6}, "isochoric_heat_capacity_J_per_K_mol_atoms": {"50 K": 2.9, "100 K": 7.8, "200 K": 14.6, "298 K": 18.2, "600 K": 22.5, "1000 K": 24.0}, "isochoric_specific_heat_at_298_K_J_per_g_K": 0.576, "mean_on_site_force_constant_N_per_m": {"Li": 38, "Cr": 350, "Mo": 913, "O": 271}, "rms_displacement_along_one_axis_at_298_K_Å": {"Li": 0.144, "Cr": 0.072, "Mo": 0.084, "O": 0.111}, "rms_displacement_along_one_axis_at_0_K_Å": {"Li": 0.096, "Cr": 0.037, "Mo": 0.036, "O": 0.063}, "rms_displacement_by_axis_at_298_K_Å": {"Li": {"a": 0.12, "b": 0.145, "c": 0.16}, "Cr": {"a": 0.068, "b": 0.069, "c": 0.076}, "Mo": {"a": 0.08, "b": 0.075, "c": 0.097}, "O": {"a": 0.105, "b": 0.111, "c": 0.117}}}, "structure": {"cell": {"a": 6.704, "b": 7.147, "c": 7.251, "alpha": 91.08, "beta": 110.11, "gamma": 105.51}, "sites": [["Li", "2i", 0.2268, 0.0495, 0.2443], ["Cr", "2i", 0.4088, 0.6006, 0.8231], ["Mo", "2i", 0.176, 0.5313, 0.2815], ["Mo", "2i", 0.3315, 0.0747, 0.7834], ["O", "2i", 0.0936, 0.9821, 0.8327], ["O", "2i", 0.1167, 0.5529, 0.8502], ["O", "2i", 0.2402, 0.5346, 0.5389], ["O", "2i", 0.2493, 0.0755, 0.5329], ["O", "2i", 0.282, 0.7714, 0.2427], ["O", "2i", 0.3087, 0.3657, 0.2194], ["O", "2i", 0.4234, 0.3393, 0.8887], ["O", "2i", 0.4802, 0.8863, 0.8405]], "relaxed_in": "r²SCAN+U (U = 1 eV on Cr and 2.7 eV on Mo)", "starting_structure": "a calculated one from the Materials Project"}, "ground_state": {"method": "r²SCAN+U", "program": "dft", "energy_above_hull_meV_per_atom": 0, "magnetic_order": "antiferromagnetic"}, "notes_on_the_results": {"notes": ["The zone's boundary is listed only where a wave doubles the cell. The softest mode there has 50% of its kinetic energy on Mo and 40% on O. O moves furthest.", "The forces are those of its calculated antiferromagnetic order at 0 K."]}, "run_times": {"this_property": ["r²SCAN+U single point, 334 runs (spin-polarised): from 19 s (48 atoms, 32 k-points) to 3.0 min (96 atoms, 16 k-points) on 16 vCPUs, summing to 6.1 h.", "PBEsol+U single point, 2 runs (48 atoms, spin-polarised): 12 s (18 k-points) and 44 s (75 k-points) on 16 vCPUs (AMD EPYC).", "PBEsol+U relaxation (48 atoms, 18 k-points, spin-polarised, 9 steps): 51 s on 16 vCPUs (AMD EPYC).", "PBEsol+U single point with band energies, 3 runs (48 atoms, 75 k-points, spin-polarised): from 72 s (bands at 15 k-points) to 1.7 min (bands at 77 k-points) on 16 vCPUs (AMD EPYC), summing to 4.2 min.", "PBEsol+U DFPT permittivity and Born charges with their ground state (48 atoms, 32 k-points, further k-points of its own for the field's response, spin-polarised): 6.2 min on 16 vCPUs (Intel Xeon).", "phonopy, phonon spectrum and thermal properties from given force constants (24 atoms): 33 s on 4 vCPUs (Intel Xeon).", "phonopy, phonon density of states from given force constants (24 atoms): 12 s on 4 vCPUs (Intel Xeon).", "phonopy, phonon dispersion from given force constants (24 atoms): 2 s on 4 vCPUs (Intel Xeon).", "Together these used 101 vCPU-hours."]}}